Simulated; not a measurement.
{"formula": "La4Bi2N2Se", "space_group": "C2/m", "property": "electric field gradients and quadrupole couplings", "method": {"name": "r²SCAN+rVV10", "program": "dft", "known_error": "In our tests on 74 crystals, 83 quadrupole couplings of various elements lay typically 10% from the measured ones, and within 25% four times in five, though small ones can be far off."}, "notes": ["The gradients are for atoms at rest. Vzz is the tensor's principal value of largest size. A coupling is the size of eQVzz/h, for the isotope's tabulated quadrupole moment Q (Stone, IAEA, INDC(NDS)-0833, 2021, and for Bi arXiv:2503.19488). A site's number counts its element's sites in the structure's order. The gradients are calculated with harder PAW data than usual, which can change the gradients at elements other than Bi by about a tenth.", "Spin–orbit coupling is left out, which can move the gradients at and beside Bi. In our tests it moved some heavy elements' by next to nothing, and Bi's in Bi₂Se₃ by over half."], "caution": "Some of these results are doubtful; see the notes after them.", "values": {"sites": {"La1": {"Vzz_1e21_V_per_m2": 11.7, "asymmetry": 0.59, "isotope": "139La", "quadrupole_coupling_size_MHz": 58.1, "highest_NQR_line_MHz": 12.0}, "La2": {"Vzz_1e21_V_per_m2": -12.9, "asymmetry": 0.5, "isotope": "139La", "quadrupole_coupling_size_MHz": 64.0, "highest_NQR_line_MHz": 13.4}, "Bi": {"Vzz_1e21_V_per_m2": 94.0, "asymmetry": 0.28, "Vzz_axis": "towards a neighbouring Bi", "isotope": "209Bi", "quadrupole_coupling_size_MHz": 959, "highest_NQR_line_MHz": 159}, "N": {"Vzz_1e21_V_per_m2": -1.27, "asymmetry": 0.06, "isotope": "14N", "quadrupole_coupling_size_MHz": 0.628, "highest_NQR_line_MHz": 0.48}, "Se": {"Vzz_1e21_V_per_m2": -2.59, "asymmetry": 0.87}}}, "structure": {"cell": {"a": 15.919, "b": 4.311, "c": 8.627, "beta": 116.19}, "sites": [["La", "4i", 0.2207, 0, 0.139], ["La", "4i", 0.4741, 0, 0.2221], ["Bi", "4i", 0.1064, 0, 0.5477], ["N", "4i", 0.3247, 0, 0.0166], ["Se", "2a", 0, 0, 0]], "relaxed_in": "r²SCAN+rVV10", "starting_structure": "a calculated one from the Alexandria database"}, "ground_state": {"method": "r²SCAN+rVV10", "program": "dft", "energy_above_hull_meV_per_atom": 51, "magnetic_order": "none"}, "notes_on_the_results": {"notes": ["By Löwdin's projections, Bi's p orbital along the axis of Vzz holds 0.97 electrons, and the two across it 1.36 each on average. These counts move charge from anions to cations, so they compare only between sites with like neighbours, and to about 0.03 electron. In our tests such counts followed large changes of a gradient, but not always those of about 10%.", "At La1, La2, N and Se, a coarser mesh of k-points may change the gradient by up to a quarter, or by 0.04 × 10²¹ V/m² where it is small.", "Where the asymmetry is near 1, Vzz's sign and axis say little."]}, "run_times": {"this_property": ["r²SCAN+rVV10 single point with electric field gradients, 2 runs (9 atoms, 800 eV cutoff): 78 s (768 k-points) and 2.0 min (1,600 k-points) on 16 vCPUs (AMD EPYC).", "r²SCAN+rVV10 single point (9 atoms, 384 k-points): 22 s on 16 vCPUs (AMD EPYC).", "Together these used 58 vCPU-minutes."]}}